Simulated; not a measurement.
{"formula": "Fe3F8·2H2O", "space_group": "P-1", "property": "Bader charges", "method": {"name": "r²SCAN+U (U = 2.5 eV on Fe), with Bader's analysis of the density", "program": "our DFT code", "known_error": "In our tests on over 100 crystals, our DFT code's and VASP's mean charges of an element differed by 0.01 e in the median, and by about 0.3 e at most, in perchlorates, where our DFT code's match a calculation with all the electrons."}, "notes": ["Sites are numbered by element in the order of the structure's list, and are given only where an element's atoms differ by 0.05 e or more.", "A Bader charge is not an oxidation state: in a salt it's usually smaller, and in an alloy it also counts how the atoms share the space.", "Our own script averages the atoms' charges, and gives any maximum of the density on a bond between two like atoms of a non-metal or metalloid to those atoms.", "The remaining notes are on the crystal's structure and ground state.", "The crystal's structure is within 0.1 Å of space group C2/m.", "In our tests on five chlorides and bromides, the gap in r²SCAN with a U was up to 1.5 eV too narrow. We have tested no fluoride, whose gap may be several eV too narrow.", "r²SCAN+U can choose the wrong magnetic order, or give one to a crystal that really has none.", "With a U, an order of the d orbitals can distort a crystal far more than it really does."], "caution": "The crystal's structure or ground state is in some doubt; see the notes after the results.", "values": {"mean_charges_e": {"Fe": 1.99, "O": -1.24, "H": 0.64, "F": -0.75}, "charges_of_unlike_sites_e": {"Fe1": 2.16, "Fe2": 2.16, "Fe3": 1.63}, "mean_basin_volumes_Å3": {"Fe": 8.0, "O": 18.4, "H": 1.8, "F": 14.6}}, "structure": {"cell": {"a": 5.297, "b": 5.3, "c": 7.389, "alpha": 71.39, "beta": 71.06, "gamma": 89.12}, "sites": [["Fe", "1a", 0, 0, 0], ["Fe", "1e", 0.5, 0.5, 0], ["Fe", "1f", 0.5, 0, 0.5], ["O", "2i", 0.2507, 0.7531, 0.4428], ["H", "2i", 0.1084, 0.8192, 0.3895], ["H", "2i", 0.3149, 0.6068, 0.3929], ["F", "2i", 0.1636, 0.0643, 0.7126], ["F", "2i", 0.1728, 0.6738, 0.0612], ["F", "2i", 0.3035, 0.1938, 0.0023], ["F", "2i", 0.4347, 0.3437, 0.2873]], "relaxed_in": "r²SCAN+U (U = 2.5 eV on Fe)", "starting_structure": "a measured one from the Crystallography Open Database"}, "ground_state": {"method": "r²SCAN+U", "program": "our DFT code", "energy_above_hull_meV_per_atom": 0, "magnetic_order": "ferrimagnetic", "kind_of_order_is_decided_in_this_method": false}, "notes_on_the_results": {"notes": ["The remaining notes are on the crystal's structure and ground state.", "The crystal's relaxation began in space group C2/m with 17 atoms in the primitive cell, and didn't keep that symmetry.", "The magnetic order is undecided, since the lowest states are too close to rank with confidence."]}, "run_times": {"this_property": ["Our DFT code, r²SCAN+U single point with Bader charges (17 atoms, 240 k-points, spin-polarised): 42 s on 16 vCPUs (AMD EPYC)."]}}